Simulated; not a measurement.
{"formula": "K3ScV2O8", "space_group": "P-3m1", "property": "Seebeck coefficient against doping and temperature", "of": {"carriers": "holes"}, "method": {"name": "Boltzmann equation at a constant relaxation time, on r²SCAN's bands with spin–orbit coupling", "program": "The DFT code and BoltzTraP2 26.3.1", "known_error": "In our only tests with gaps over 1 eV in r²SCAN, on three oxides and TiCoSb, whose gaps reach 2.2 eV, it fell short of all 14 measured coefficients, typically by a third."}, "notes": ["BoltzTraP2 interpolated the bands from 118 k-points that symmetry leaves distinct, and misses further points near the edges by about 2 meV.", "Each mass is that of one parabolic band with as many holes and the same conductivity or Seebeck coefficient.", "The values without an axis are for grains of all orientations side by side.", "While one sign of carrier conducts, the coefficient depends on how the relaxation time changes with energy, and not on its length. The second set of values has scattering in proportion to the density of states, which in doped crystals missed measurements by more, nearly always falling short, and sometimes had the wrong sign.", "Doping only moves the Fermi level in the static crystal's bands, which is crude at 10²¹ per cm³. Phonon drag and polarons are left out, and whether the crystal can be so doped or so heated isn't calculated.", "The remaining notes are on the crystal's structure and ground state.", "In a chromate or an alkali metal's vanadate, the gap in r²SCAN can be too wide, as four were by 15 to 23% in our tests."], "caution": "Some of these results are doubtful; see the notes after them.", "structure": {"cell": {"a": 5.755, "c": 7.422}, "sites": [["K", "1a", 0, 0, 0], ["K", "2d", "1/3", "2/3", 0.317], ["Sc", "1b", 0, 0, 0.5], ["V", "2d", "1/3", "2/3", 0.7502], ["O", "2d", "1/3", "2/3", 0.9718], ["O", "6i", 0.1704, 0.8296, 0.6681]], "relaxed_in": "r²SCAN", "starting_structure": "a measured one from the Crystallography Open Database"}, "values": {"net_doping_per_cm3": [1e+18, 1e+19, 1e+20, 1e+21], "seebeck_coefficient_microvolt_per_K": {"300 K": [756, 558, 361, 170], "600 K": [819, 620, 422, 224], "900 K": [852, 653, 455, 257]}, "seebeck_coefficient_with_scattering_by_density_of_states_microvolt_per_K": {"300 K": [703, 505, 309, 130], "600 K": [788, 590, 392, 198], "900 K": [832, 634, 436, 240]}, "seebeck_coefficient_by_axis_microvolt_per_K": {"a": {"300 K": [759, 561, 364, 173], "600 K": [824, 626, 428, 230], "900 K": [857, 659, 461, 262]}, "c": {"300 K": [750, 552, 354, 162], "600 K": [804, 606, 408, 209], "900 K": [836, 637, 439, 240]}}, "conductivity_over_relaxation_time_1e18_per_ohm_m_s": {"300 K": [0.0096, 0.096, 0.95, 9.0], "600 K": [0.0073, 0.073, 0.72, 6.8], "900 K": [0.0057, 0.057, 0.57, 5.5]}, "conductivity_over_relaxation_time_by_axis_1e18_per_ohm_m_s": {"a": {"300 K": [0.0099, 0.099, 0.98, 9.4], "600 K": [0.0078, 0.078, 0.77, 7.4], "900 K": [0.0063, 0.063, 0.63, 6.1]}, "c": {"300 K": [0.009, 0.089, 0.89, 8.2], "600 K": [0.0062, 0.062, 0.62, 5.8], "900 K": [0.0046, 0.046, 0.46, 4.3]}}, "fermi_level_below_the_valence_band_top_eV": {"300 K": [-0.17, -0.11, -0.05, 0.03], "600 K": [-0.39, -0.27, -0.15, -0.02], "900 K": [-0.63, -0.45, -0.27, -0.08]}, "conductivity_mass_in_electron_masses": {"300 K": [2.9, 2.9, 3.0, 3.1], "600 K": [3.9, 3.9, 3.9, 4.1], "900 K": [4.9, 4.9, 4.9, 5.2]}, "seebeck_mass_in_electron_masses": {"300 K": [7.7, 7.7, 7.7, 7.3], "600 K": [6.2, 6.2, 6.2, 5.9], "900 K": [5.3, 5.3, 5.3, 5.2]}, "highest_power_factor_over_relaxation_time_1e10_W_per_m_K2_s": {"300 K": 26, "600 K": 34, "900 K": 36}, "doping_at_that_power_factor_per_cm3": {"300 K": 1e+21, "600 K": 1e+21, "900 K": 1e+21}, "seebeck_coefficient_at_that_power_factor_microvolt_per_K": {"300 K": 170, "600 K": 224, "900 K": 257}, "gap_of_these_bands_eV": 3.51}, "ground_state": {"method": "r²SCAN", "program": "dft", "energy_above_hull_meV_per_atom": 0, "magnetic_order": "none"}, "notes_on_the_results": {"notes": ["The bands have a gap of 3.51 eV, against a gap of 3.52 eV without spin–orbit coupling.", "Within 0.3 eV of their top, the valence bands have maxima at M (3 valleys), at A (one valley, 0.09 eV lower), at A (one valley, 0.12 eV lower), at a point near k = (0, 0.12, 0.1) (6 valleys, 0.23 eV lower) and further off at other points. Here k is in the reciprocal axes of the conventional cell. Valleys with a barrier of under 15 meV between them count as one.", "The highest power factor is sought among the dopings of 10¹⁷ to 10²¹ per cm³ that give the coefficient the carriers' own sign, and leave the Fermi level within 0.5 eV of the gap. At 300, 600 and 900 K it is still rising at one of those limits."]}, "run_times": {"this_property": ["r²SCAN+SOC single point with band energies, 2 runs (14 atoms, 48 k-points): 8 s (bands at 31 k-points) and 40 s (bands at 127 k-points) on 16 vCPUs.", "BoltzTraP2, band interpolation and Boltzmann transport (14 atoms, 12 bands, 118 irreducible k-points): 4 s on 4 vCPUs (AMD EPYC).", "BoltzTraP2, band interpolation and search for valleys (14 atoms, 12 bands, 118 irreducible k-points): 2 s on 4 vCPUs (AMD EPYC).", "Together these used 13 vCPU-minutes."]}}